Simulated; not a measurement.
{"formula": "NbSe3", "space_group": "P2_1/m", "property": "relaxed structure and ground state", "method": {"name": "r²SCAN", "program": "dft", "in_general": "The crystal is relaxed with density functional theory in a plane-wave PAW code, using r²SCAN, a meta-GGA functional, with spin. DFT starts from a learned potential's guess (PET-MAD or PET-OMat) where that lies near the starting structure, and from the starting structure too where the guess goes far. A few collinear magnetic orders are tried wherever a moment survives, and the relaxation keeps the starting symmetry unless such an order lowers it. All this is at 0 K, for perfectly ordered crystals, without zero-point energy, spin–orbit coupling, a Hubbard U or long-range dispersion forces."}, "structure": {"cell": {"a": 10.329, "b": 3.511, "c": 15.839, "beta": 109.1}, "sites": [["Nb", "2e", 0.033, 0.25, 0.3839], ["Nb", "2e", 0.3384, 0.25, 0.0388], ["Nb", "2e", 0.384, 0.25, 0.708], ["Se", "2e", 0.1215, 0.25, 0.5675], ["Se", "2e", 0.4142, 0.25, 0.2219], ["Se", "2e", 0.4606, 0.25, 0.907], ["Se", "2e", 0.588, 0.25, 0.4088], ["Se", "2e", 0.7614, 0.25, 0.5838], ["Se", "2e", 0.7796, 0.25, 0.252], ["Se", "2e", 0.8238, 0.25, 0.074], ["Se", "2e", 0.8305, 0.25, 0.926], ["Se", "2e", 0.9358, 0.25, 0.7332]], "relaxed_in": "r²SCAN", "starting_structure": "a measured one from the Crystallography Open Database", "before_relaxation": {"space_group": "P2_1/m", "cell": {"a": 10.009, "b": 3.48, "c": 15.497, "beta": 108.04}, "sites": [["Nb", "2e", 0.0347, 0.25, 0.3815], ["Nb", "2e", 0.3329, 0.25, 0.0387], ["Nb", "2e", 0.3897, 0.25, 0.7059], ["Se", "2e", 0.1244, 0.25, 0.5665], ["Se", "2e", 0.4029, 0.25, 0.2241], ["Se", "2e", 0.4613, 0.25, 0.9054], ["Se", "2e", 0.5775, 0.25, 0.4131], ["Se", "2e", 0.7533, 0.25, 0.5877], ["Se", "2e", 0.7785, 0.25, 0.2512], ["Se", "2e", 0.8312, 0.25, 0.0755], ["Se", "2e", 0.842, 0.25, 0.9246], ["Se", "2e", 0.9355, 0.25, 0.739]]}}, "values": {"volume_Å3_per_atom": 22.62, "density_g_per_cm3": 6.05, "formation_energy_eV_per_atom": -0.784, "cohesive_energy_eV_per_atom": 4.29, "band_gap_eV": 0.0, "magnetic_order": "none"}, "measured": ["Measured at 145 K: a = 10.009 Å, b = 3.480 Å, c = 15.497 Å and β = 108.04° (Hodeau et al., Journal of Physics C Solid State Physics, 1978; COD 1009037). The relaxed volume is 5.8% larger. In the measured cell, the relaxed fractional coordinates put every atom within 0.15 Å of its measured place."], "notes_on_the_results": {"notes": ["Relaxed NbSe₃: space group P2_1/m, 24 atoms in the primitive cell, 22.62 Å³ per atom, 6.05 g/cm³", "Neighbours: Nb1 and Nb2 have 8 Se at 2.64 to 2.77 Å. Nb3 has 8 Se at 2.63 to 2.99 Å. Se1 and Se3 have 4 Nb at 2.64 to 2.99 Å. Se2 and Se6 have 3 Nb at 2.65 to 2.76 Å and 1 Se at 2.92 to 3.00 Å. Se4 has 2 Nb at 2.63 Å and 2 Se at 2.77 and 2.92 Å. Se5 and Se7 have 2 Se (1 at 2.37 to 2.46 and 1 at 2.77 to 3.00 Å) and 2 Nb at 2.67 Å. Se8 and Se9 have 1 Se at 2.37 to 2.46 Å and 2 Nb at 2.65 to 2.66 Å. The shortest Nb–Nb distance is 3.51 Å.", "The strongest bonds, judged by their lengths, form layers, and the shortest contact between those is Se–Se at 3.56 Å.", "DFT ends in this structure both from the starting structure and from a learned potential's guess.", "Formation energy: −0.784 eV per atom, from bcc Nb (space group Im-3m) and trigonal Se (space group P3_121).", "Magnetism: no moments. No lower state came from starting with parallel or opposed spins.", "Band gap (r²SCAN): none, so it is a metal. The density of states at the Fermi level, averaged over about 0.1 eV, is 0.16 per eV per atom."]}, "run_times": {"this_calculation": ["The learned potential PET-MAD, first guess at the structure, which DFT may not use (24 atoms): 16 s on 4 vCPUs (AMD EPYC).", "r²SCAN single point, 13 runs: from 10 s (24 atoms, 60 k-points, light settings) to 3.5 min (48 atoms, 30 k-points, spin-polarised, light settings) on 16 vCPUs, summing to 10 min.", "r²SCAN relaxation, 3 runs (24 atoms): from 15 s (30 k-points, 7 steps) to 1.9 min (168 k-points, 7 steps) on 16 vCPUs (AMD EPYC), summing to 2.9 min.", "r²SCAN single point with band energies (24 atoms, 84 k-points, bands at 148 k-points): 69 s on 16 vCPUs (AMD EPYC).", "Together these used 3.8 vCPU-hours."]}}